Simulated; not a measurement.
{"formula": "K3PaBr6", "space_group": "P2_1/c", "property": "Bader charges", "method": {"name": "r²SCAN+rVV10, with Bader's analysis of the density", "program": "our DFT code", "known_error": "In our tests on over 100 crystals, our DFT code's and VASP's mean charges of an element differed by 0.01 e in the median, and by about 0.3 e at most, in perchlorates, where our DFT code's match a calculation with all the electrons."}, "notes": ["A Bader charge is not an oxidation state: in a salt it's usually smaller, and in an alloy it also counts how the atoms share the space.", "Our own script averages the atoms' charges, and gives any maximum of the density on a bond between two like atoms of a non-metal or metalloid to those atoms.", "The values leave out spin–orbit coupling.", "The remaining notes are on the crystal's structure and ground state.", "Few compounds of Pa have been made, so a missing competing phase is likelier than usual.", "A partly filled 5f shell has several states in r²SCAN, and a calculation can end in one that is up to 0.1 eV per atom above the lowest, with another gap and another ranking of the magnetic orders.", "r²SCAN puts the filled 5f levels of protactinium too high and the empty ones too low, so the real gap may be much wider than r²SCAN's, as it was by 1.5 to 2 eV in our tests of three dioxides.", "With spin–orbit coupling a gap in r²SCAN+rVV10 is usually too narrow, so it needn't be nearer the real one than the gap without.", "r²SCAN+rVV10 can choose the wrong magnetic order, or give one to a crystal that really has none."], "caution": "The crystal's structure or ground state is in some doubt; see the notes after the results.", "structure": {"cell": {"a": 7.628, "b": 8.483, "c": 13.213, "beta": 122.35}, "sites": [["K", "2a", 0, 0, 0], ["K", "4e", 0.2011, 0.0952, 0.7416], ["Pa", "2d", 0.5, 0, 0.5], ["Br", "4e", 0.1245, 0.174, 0.439], ["Br", "4e", 0.2622, 0.7042, 0.4203], ["Br", "4e", 0.4098, 0.0617, 0.2586]], "relaxed_in": "r²SCAN+rVV10", "starting_structure": "a calculated one from the Alexandria database"}, "values": {"mean_charges_e": {"K": 0.85, "Pa": 2.05, "Br": -0.77}, "mean_basin_volumes_Å3": {"K": 22.2, "Pa": 23.5, "Br": 44.9}}, "ground_state": {"method": "r²SCAN+rVV10", "program": "our DFT code", "energy_above_hull_meV_per_atom": 54, "magnetic_order": "ferromagnetic", "kind_of_order_is_decided_in_this_method": false}, "notes_on_the_results": {"notes": ["The remaining notes are on the crystal's structure and ground state.", "The ground state's moments on protactinium are the spins alone, without the orbital moments that spin–orbit coupling brings. The real moments on protactinium, and their order, may be quite different, or they may vanish.", "The magnetic order is undecided, since the lowest states are too close to rank with confidence. The spins lie 7.6 Å or more apart and hardly couple, so they would be paramagnetic at all but the lowest temperatures."]}, "run_times": {"this_property": ["Our DFT code, r²SCAN+rVV10 single point with Bader charges (20 atoms, 60 k-points, spin-polarised): 3.0 min on 16 vCPUs (Intel Xeon)."]}}